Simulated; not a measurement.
{"formula": "V5Fe5Si6", "space_group": "Amm2", "property": "Bader charges", "method": {"name": "r²SCAN, with Bader's analysis of the density", "program": "our DFT code", "known_error": "In our tests on over 100 crystals, our DFT code's and VASP's mean charges of an element differed by 0.01 e in the median, and by about 0.3 e at most, in perchlorates, where our DFT code's match a calculation with all the electrons."}, "notes": ["Sites are numbered by element in the order of the structure's list, and are given only where an element's atoms differ by 0.05 e or more.", "A Bader charge is not an oxidation state: in a salt it's usually smaller, and in an alloy it also counts how the atoms share the space.", "Our own script averages the atoms' charges, and gives any maximum of the density on a bond between two like atoms of a non-metal or metalloid to those atoms.", "Electrons between the atoms, as in an electride, count as an atom's unless the density has a maximum there.", "The remaining notes are on the crystal's structure and ground state.", "r²SCAN puts the magnetic metals Cr, Fe and Co too low in energy beside many of their compounds, so one that has been made can seem unstable, most of all where that element is among its competing phases.", "r²SCAN can give a metal moments that are too large, or that the real one lacks, and can choose the wrong order."], "caution": "The crystal's structure or ground state is in some doubt; see the notes after the results.", "values": {"mean_charges_e": {"V": 0.82, "Fe": -0.08, "Si": -0.62}, "charges_of_unlike_sites_e": {"V1": 0.8, "V2": 0.86, "V3": 0.8, "Fe1": -0.03, "Fe2": -0.09, "Si1": -0.56, "Si2": -0.57, "Si3": -0.73, "Si4": -0.56}, "mean_basin_volumes_Å3": {"V": 10.8, "Fe": 11.1, "Si": 14.0}}, "structure": {"cell": {"a": 4.678, "b": 11.834, "c": 6.993}, "sites": [["V", "2a", 0, 0, 0], ["V", "4d", 0, 0.1157, 0.3583], ["V", "4e", 0.5, 0.1068, 0.1325], ["Fe", "2b", 0.5, 0, 0.4909], ["Fe", "8f", 0.2496, 0.1688, 0.75], ["Si", "2a", 0, 0, 0.6456], ["Si", "2b", 0.5, 0, 0.8325], ["Si", "4d", 0, 0.2036, 0.0438], ["Si", "4e", 0.5, 0.1992, 0.4525]], "relaxed_in": "r²SCAN", "starting_structure": "a calculated one from the Materials Project"}, "ground_state": {"method": "r²SCAN", "program": "our DFT code", "energy_above_hull_meV_per_atom": 25, "magnetic_order": "ferrimagnetic", "kind_of_order_is_decided_in_this_method": false}, "notes_on_the_results": {"notes": ["The remaining notes are on the crystal's structure and ground state.", "The magnetic order is undecided, since the lowest states are too close to rank with confidence.", "In its magnetic order, a distortion shifts atoms by up to 0.02 Å, which is averaged out in the structure that is given."]}, "run_times": {"this_property": ["Our DFT code, r²SCAN single point with Bader charges (16 atoms, 504 k-points, spin-polarised): 3.0 min on 16 vCPUs (AMD EPYC)."]}}